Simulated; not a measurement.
{"formula": "Cu2NiF6", "space_group": "C2/m", "property": "effective masses", "method": {"name": "r²SCAN+U without spin–orbit coupling or phonons, as the bare bands' conductivity masses, averaged over each edge's carriers at 300 K", "program": "The DFT code and BoltzTraP2 26.3.1"}, "notes": ["A carrier's mass is the harmonic mean over directions.", "The distance to the next band is the least at one k-point, among the states within 0.1 eV of the edge.", "A density-of-states mass is that of one band with both spins which would hold as many carriers.", "The moments are held in their order, which a real crystal may have lost at 300 K. Another order, even of nearly the same energy, can halve or double a heavy mass.", "These masses can depend strongly on the U, and with the same U two codes differed by a quarter in one of our tests. Real carriers in such a crystal may hop as small polarons, which are left out.", "Coordinates of k are in the reciprocal axes of the conventional cell.", "The remaining notes are on the crystal's structure and ground state.", "r²SCAN+U can choose the wrong magnetic order, or give one to a crystal that really has none."], "caution": "Some of these results are doubtful; see the notes after them.", "values": {"electron_mass_mₑ": 3.2, "electron_masses_by_direction_mₑ": {"along b": 2.2, "at 21° from [101]": 2.2, "at 10° from [10−1]": 19}, "electron_density_of_states_mass_mₑ": 2.6, "effective_density_of_conduction_states_at_300_K_per_cm3": 1e+20, "conduction_bottom_at": "zone-boundary point k = (0, 1, 0.5)", "distance_to_the_next_conduction_band_of_its_spin_eV": 0.32, "distance_to_the_conduction_bottom_of_the_other_spin_eV": 2.6, "hole_mass_mₑ": 2.9, "hole_masses_by_direction_mₑ": {"at 8° from [10−1]": 1.4, "along b": 4.4, "at 3° from [101]": 13}, "hole_density_of_states_mass_mₑ": 2.4, "effective_density_of_valence_states_at_300_K_per_cm3": 9.4e+19, "valence_top_at": "zone-boundary point k = (0, 0, 0.5)", "distance_to_the_next_valence_band_of_its_spin_eV": 0.25, "distance_to_the_valence_top_of_the_other_spin_eV": 0.96}, "structure": {"cell": {"a": 5.392, "b": 8.397, "c": 4.469, "beta": 94.75}, "sites": [["Cu", "4g", 0, 0.3273, 0], ["Ni", "2c", 0, 0, 0.5], ["F", "4i", 0.3393, 0, 0.7641], ["F", "8j", 0.147, 0.1663, 0.2514]], "relaxed_in": "r²SCAN+U (U = 2.4 eV on Ni)", "starting_structure": "a calculated one from the Alexandria database"}, "ground_state": {"method": "r²SCAN+U", "program": "dft", "energy_above_hull_meV_per_atom": 46, "magnetic_order": "ferrimagnetic"}, "notes_on_the_results": {"notes": ["The gap of these bands, 0.91 eV, is well under HSE06's, 3.95, but HSE06 can overstate the gaps of such compounds, so either may be the nearer.", "The remaining notes are on the crystal's structure and ground state.", "The crystal's relaxation began in space group P-31m with 9 atoms in the primitive cell, and didn't keep that symmetry.", "The crystal has moments on Cu, which has no U, and in our tests on such compounds the gap in r²SCAN+U was typically a third of HSE06's."], "on_the_method": {"known_error": "We have no test on magnets or on bands as narrow as its electrons', whose masses depend strongly on the functional and the U, and whose real carriers often hop as small polarons."}}, "run_times": {"this_property": ["r²SCAN+U single point with band energies, 5 runs (9 atoms, 360 k-points, spin-polarised): from 14 s (bands at 26 k-points) to 23 s (bands at 320 k-points) on 16 vCPUs (AMD EPYC), summing to 88 s.", "BoltzTraP2, band interpolation and Boltzmann transport (9 atoms, 4 bands, 428 irreducible k-points): 10 s on 4 vCPUs (AMD EPYC).", "Together these used 24 vCPU-minutes."]}}